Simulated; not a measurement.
{"formula": "TiVCrMn", "space_group": "P4mm", "property": "magnetic moments under pressure", "method": {"name": "r²SCAN, from cells of slightly less and more volume with the shape and atoms relaxed, at 0 K", "program": "dft", "known_error": "In our tests of r²SCAN on three strongly magnetic metals, the net moment's fall with pressure was within 12% of the measured one in two of them, but three times too small in YFe₂, and in 29 crystals whose d ln m/d ln V was 1 or more, another meta-GGA found no magnetic order in half, and typically differed by a factor of two in the rest."}, "notes": ["r²SCAN can give V, Cr or Mn moments that are too large, or that the real metal lacks, and may then make it far too soft. In one test, on ten metals in which a third or more of the atoms were of those elements and had at least 1 μB, three bulk moduli were 24 to 43% below the measured ones, and the rest within 18%.", "The remaining notes are on the crystal's structure and ground state.", "r²SCAN puts the magnetic metals Cr, Fe and Co too low in energy beside many of their compounds, so one that has been made can seem unstable, most of all where that element is among its competing phases.", "r²SCAN can give a metal moments that are too large, or that the real one lacks, and can choose the wrong order."], "values": {"log_moment_slope_with_log_volume": 2.47, "hydrostatic_bulk_modulus_GPa": 83.1}, "structure": {"cell": {"a": 3.018, "c": 6.095}, "sites": [["Ti", "1a", 0, 0, 0], ["V", "1a", 0, 0, 0.5051], ["Cr", "1b", 0.5, 0.5, 0.7368], ["Mn", "1b", 0.5, 0.5, 0.2698]], "relaxed_in": "r²SCAN", "starting_structure": "a calculated one from the Alexandria database"}, "ground_state": {"method": "r²SCAN", "program": "dft", "energy_above_hull_meV_per_atom": 51, "magnetic_order": "ferrimagnetic"}, "notes_on_the_results": {"notes": ["With 2% less and more volume (steps of 0.02 in ln V), and the shape and atoms relaxed, in the same magnetic order, the pressure changes by +1.61 and −1.71 GPa, which is a bulk modulus of 83.1 GPa. Each 1% of volume changes a by 0.34% and c by 0.31%.", "The integral of the spin density's size, which is 1.97 μB per atom, changes by −5.35% when squeezed and by +4.54% when stretched, so d ln m/d ln V is 2.47. The net moment changes by −0.072 and +0.045 μB per formula unit."]}, "run_times": {"this_property": ["r²SCAN relaxation in a fixed cell, 7 runs (4 atoms, 3,872 k-points, spin-polarised): from 27 s (1 step) to 66 s (4 steps) on 16 vCPUs (Intel Xeon), summing to 5.2 min."]}}